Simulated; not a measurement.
{"formula": "ZnFe4F12", "space_group": "C2/m", "property": "magnetic ordering temperature, exchange couplings and magnons", "method": {"name": "r²SCAN+U (U = 2.5 eV on Fe) fit to collinear orders' energies, with a classical Monte Carlo", "program": "The DFT code and UppASD 6.0.2", "known_error": "On oxides and fluorides with a U it was mostly too low, and came within a quarter of the measured ordering temperature for 7 of 9 in our first test but only 1 of 11 in a second, where it gave 0.1 to 2 times the measured one, and it was far too high for a ferromagnetic iodide."}, "notes": ["The couplings are from the energies of collinear orders, with the relaxed crystal held. 13 runs were made, in cells of up to 34 atoms. The k-meshes have 48 to 100 points.", "The magnons are from linear spin-wave theory without anisotropy.", "The Curie–Weiss temperature is much rougher than an ordering temperature, and can have the wrong sign where couplings compete.", "A coupling's neighbours are the number of such pairs that an atom of its first site has, on average.", "With a U the couplings and magnons may still be too strong. Classical spins order too low, which can hide that in the temperature.", "An element's sites are numbered as they come in the structure.", "The remaining notes are on the crystal's structure and ground state.", "In our tests on five chlorides and bromides, the gap in r²SCAN with a U was up to 1.5 eV too narrow. We have tested no fluoride, whose gap may be several eV too narrow.", "r²SCAN+U can choose the wrong magnetic order, or give one to a crystal that really has none."], "values": {"neel_temperature_K": 201, "mean_field_temperature_K": 307, "curie_weiss_temperature_K": -315, "model_keeps_the_order": true, "magnon_bandwidth_meV": 38, "fastest_magnon_speed_km_per_s": 13, "slowest_magnon_speed_km_per_s": 8.6, "mean_spins_with_what_they_induce_μB": {"Fe1": 4.0, "Fe2": 5.0}, "chief_couplings": [{"pair": "Fe1–Fe2", "distance_Å": 3.69, "neighbours": 2, "spins": "opposed", "J_meV": -18.8}, {"pair": "Fe1–Fe2", "distance_Å": 3.98, "neighbours": 2, "spins": "opposed", "J_meV": -7.4}, {"pair": "Fe1–Fe2", "distance_Å": 5.32, "neighbours": 2, "spins": "parallel", "J_meV": -0.29}, {"pair": "Fe1–Fe1", "distance_Å": 3.82, "neighbours": 2, "spins": "opposed", "J_meV": -2.9}, {"pair": "Fe2–Fe2", "distance_Å": 3.82, "neighbours": 2, "spins": "opposed", "J_meV": -21.9}, {"pair": "Fe2–Fe2", "distance_Å": 5.21, "neighbours": 2, "spins": "parallel", "J_meV": -0.5}]}, "structure": {"cell": {"a": 10.426, "b": 7.648, "c": 7.387, "beta": 130.47}, "sites": [["Zn", "2a", 0, 0, 0], ["Fe", "4e", 0.25, 0.25, 0], ["Fe", "4f", 0.25, 0.25, 0.5], ["F", "4i", 0.2263, 0, 0.0805], ["F", "4i", 0.2986, 0, 0.5065], ["F", "8j", 0.0215, 0.2032, 0.203], ["F", "8j", 0.1958, 0.195, 0.6956]], "relaxed_in": "r²SCAN+U (U = 2.5 eV on Fe)", "starting_structure": "a calculated one from the Alexandria database"}, "ground_state": {"method": "r²SCAN+U", "program": "dft", "energy_above_hull_meV_per_atom": 56, "magnetic_order": "antiferromagnetic"}, "notes_on_the_results": {"notes": ["They are fitted to E = −Σ J e·e over pairs of unit vectors, so a positive J favours parallel spins. There are 7 couplings, out to 5.3 Å, which take in those of longer bonds. Of the couplings, 1 is too small to tell from none, and taken as none. The fit has no separate term for one bond within that reach, at 5.32 Å, so its coupling is either missing or taken in by others. The fit misses the energies by 0.22 meV per spin, where those energies span 77 meV per spin.", "All of one atom's couplings add up to: Fe1 +57.6, Fe2 +94.6 meV. In such a sum each counts as positive where it favours this order. In the model, parallel spins lie 77 meV per spin above this order, with the structure held.", "In the model this order is stable against every small turn, so no spiral, canting or other order lies lower.", "With the same couplings, quantum spins that all had one S would have mean-field and Curie–Weiss temperatures (S + 1)/S times as large as these classical ones. But the model's moments differ in size, and if the real spins do too, no such factor holds."]}, "run_times": {"this_property": ["r²SCAN+U single point, 13 runs (spin-polarised): from 14 s (17 atoms, 100 k-points) to 38 s (34 atoms, 48 k-points) on 16 vCPUs (AMD EPYC), summing to 5.2 min.", "UppASD, classical Heisenberg Monte Carlo temperature scan with the model's ground state and spin waves (8 spins and 36 couplings per cell, supercells of some thousands of spins): 13 s on 16 vCPUs (Intel Xeon).", "Together these used 87 vCPU-minutes."]}}